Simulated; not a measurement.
{"material": "amorphous B₄₀Mo₃₁W₁₉Ti₁₀", "nominal_atomic_percent": {"B": 40.0, "Mo": 31.0, "Ti": 10.0, "W": 19.0}, "how_its_cells_were_made": "The learned potential PET-MAD-S 1.6 cooled 6 melts of about 100 atoms (starting temperature 4100 to 4500 K) at 110 to 120 K/ps, with its pressure corrected to DFT's, to 45% of their starting temperature, and then to 300 K in a few ps. VASP, in r²SCAN at one k-point, without spin, then relaxed each glass's atoms and volume at 0 K. So fast a quench leaves more disorder than a real glass has, and the composition may really crystallise or unmix.", "cell": "Number 4 of 6. One cell's values scatter about the glass's.", "atoms_in_the_cell": {"B": 40, "Mo": 31, "Ti": 10, "W": 19}, "structure": {"method": "A learned potential's quench, relaxed in r²SCAN by VASP.", "cubic_cell_side_angstrom": 10.636, "positions_angstrom": {"B": [[3.41, 4.04, 8.06], [1.46, 6.74, 3.86], [2.9, 3.15, 3.09], [9.44, 4.31, 3.21], [5.57, 2.2, 0.88], [5.63, 5.57, 1.03], [1.04, 8.47, 3.69], [8.66, 0.58, 3.29], [5.16, 6.2, 2.59], [3.65, 9.24, 5.62], [6.05, 7.42, 3.49], [8.97, 7.58, 1.83], [1.16, 0.73, 2.61], [0.88, 2.02, 9.05], [2.69, 3.5, 1.28], [2.61, 6.04, 5.15], [1.61, 10.35, 1.31], [10.28, 1.22, 3.0], [8.96, 4.49, 1.46], [6.86, 4.72, 6.23], [1.34, 2.7, 0.17], [9.49, 0.99, 6.42], [9.19, 6.7, 6.81], [2.38, 10.53, 5.8], [6.03, 5.98, 7.18], [5.13, 0.53, 0.46], [7.29, 9.06, 6.36], [4.05, 7.81, 9.18], [2.33, 0.59, 9.0], [1.8, 0.93, 10.64], [6.12, 1.7, 6.8], [2.09, 5.85, 0.64], [8.24, 0.23, 1.63], [6.82, 9.95, 1.13], [8.53, 8.95, 5.12], [7.72, 2.88, 9.03], [2.05, 4.28, 6.84], [0.94, 8.45, 7.86], [10.31, 7.79, 0.52], [4.21, 2.09, 3.87]], "Mo": [[3.39, 1.3, 1.86], [9.5, 9.16, 7.13], [7.38, 6.99, 5.52], [1.97, 7.12, 9.48], [10.07, 7.11, 8.92], [3.52, 2.31, 10.05], [6.07, 0.91, 2.81], [8.56, 6.21, 0.11], [3.86, 4.84, 10.32], [2.82, 5.34, 2.64], [7.55, 5.67, 2.85], [10.24, 1.1, 0.67], [4.5, 0.78, 5.66], [8.93, 4.91, 5.36], [1.65, 8.27, 5.75], [6.33, 3.02, 4.77], [7.62, 7.71, 8.28], [0.85, 4.57, 4.54], [3.51, 3.76, 5.24], [1.48, 4.31, 9.0], [5.55, 3.74, 7.83], [3.07, 9.44, 7.82], [5.77, 9.25, 9.88], [10.45, 10.22, 4.66], [5.81, 6.29, 9.42], [4.9, 9.31, 2.08], [5.28, 8.24, 7.18], [0.09, 3.03, 7.0], [9.88, 7.24, 4.15], [3.6, 6.12, 7.41], [9.43, 2.43, 4.52]], "Ti": [[10.32, 9.53, 2.13], [2.71, 2.05, 7.31], [9.72, 3.43, 10.17], [5.14, 3.77, 2.44], [8.13, 5.08, 8.16], [5.13, 5.69, 4.91], [2.68, 10.01, 3.57], [8.63, 9.27, 10.48], [6.7, 7.6, 1.11], [1.69, 1.8, 4.61]], "W": [[0.01, 5.93, 1.88], [7.78, 9.07, 3.05], [6.88, 3.96, 0.1], [8.05, 2.65, 2.23], [4.07, 7.22, 0.79], [3.68, 7.66, 3.88], [0.65, 9.59, 9.84], [7.23, 10.61, 7.92], [0.8, 0.27, 7.29], [9.36, 1.07, 8.74], [4.82, 0.69, 8.52], [0.61, 6.05, 6.77], [7.56, 0.46, 5.22], [8.07, 2.73, 6.88], [5.67, 9.25, 4.74], [3.28, 9.74, 10.54], [7.28, 1.19, 10.5], [0.64, 3.13, 2.3], [1.76, 8.02, 1.57]]}}, "density": {"method": "The volume that VASP's r²SCAN gave after the learned potential's quench.", "known_error": "Against 31 measured amorphous metals it was 3% high on average, and its root-mean-square error in a change was 9%.", "g_per_cm3": 10.2}, "resistivity": {"method": "Calculated by the Kubo–Greenwood formula, in r²SCAN without spin, by our plane-wave PAW DFT code, at 500 eV on a shifted 3×3×3 mesh. The formula's delta function is broadened to a half-width of 0.1 eV at 1/e of its height. The conductivity is averaged over the axes. The structure is VASP's relaxed one, with no thermal motion, so the temperature enters only by the Fermi function. Spin–orbit coupling, localisation beyond the cell, and a real sample's impurities, voids and surfaces are left out.", "known_error": "It narrowly missed our bar on 93 measured amorphous metals with under 40% of Mn, Fe and Co. It was about 10% low on average, and the root-mean-square error of the logarithm was 26% (32% among films), against 53% for one constant. By a split made afterwards, the 71 that are based on transition metals give 21% against 28%, with 83% of clearly different pairs in the right order, where our bar is 85%. All ten that measure over 300 µΩ cm came out at 0.4 to 0.7 of that. Only one of the 93 held nitrogen, and none was a boride or phosphide of an early transition metal.", "cautions": ["Some of these results are doubtful; see the notes after them."], "at_300_k_microohm_cm": 194.0, "at_other_broadenings_microohm_cm": {"0.05 eV": 195.0, "0.2 eV": 185.0, "0.4 eV": 163.0}, "notes_on_the_results": {"cautions": ["In this cell, the program found no broadening at which the conductivity is level at 300 K.", "Among the checked alloys that were calculated at 100 to 200 µΩ cm, one constant did as well as this method (22%), so a small difference from another such alloy may not be real."]}}, "density_of_states": {"method": "Our sums over the same levels, in r²SCAN without spin, by our plane-wave PAW DFT code, each broadened by exp(−x²/s²) with s = 0.15 eV, and counting both spins.", "known_error": "It wasn't checked against measurements. A measured Sommerfeld coefficient is larger than the bare one, by the electrons' coupling to vibrations and spins.", "at_the_fermi_level_per_ev_and_atom": 0.42}, "run_times": ["r²SCAN ground state and Kubo–Greenwood sums in our DFT code (100 atoms): 124 s on 16 vCPUs (AMD EPYC)."]}